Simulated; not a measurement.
{"material": "amorphous Mg₂Y₂O₅ on monolayer WSe₂", "family": "amorphous insulators on monolayer channels", "design": {"channel": "WSe2", "host": "Mg", "guest": "Y", "share": 0.5, "nitrogen": 0}, "what": "one periodic stack of amorphous Mg₂Y₂O₅ and monolayer WSe₂, with two interfaces", "formula": "Mg30W12Y30H8O79Se24", "method": "A stack is periodic, with one perfect trigonal prismatic sheet of 12 formula units between the two faces of a film of the insulator. The film was melted and quenched alone by the learned potential PET-MAD, with every mass set to 25 u, and four hydrogens on each face, which extra anions balance (two H₂O in an oxide). Restraints kept it within 21 Å, the anions apart, and each hydrogen on an anion near its face. That potential, with D3's dispersion, laid the sheet on the film and set the stack's height. Then r²SCAN+rVV10 relaxed its atoms for up to about eight steps at Γ, and r²SCAN at one other k-point lined up the sheet and the film's middle by the potentials at their atoms. The insulator's edges are medians over 6 cells of the glass alone, which PET-MAD quenched and r²SCAN relaxed. They are from PBE0 with 1/ε∞ of exact exchange, in one snapshot of PET-MAD's zero-point and 300 K vibrations. The sheet is cut from the 2H crystal, as r²SCAN+rVV10 relaxes that. Its edges are the free sheet's in HSE06, each moved as spin–orbit coupling moves r²SCAN's. The code is our DFT code, but for the crystal, the spin–orbit shifts and the glass's ε∞, which are VASP's.", "check_against_measurements": {"summary": "This method failed its check, against 20 barriers for holes by photoemission on MoS₂ and WS₂ of one or more layers. A change of insulator was 1.31 eV off (root mean square), where 0.5 was allowed and predicting no change gives 1.28. The values were 1.0 eV off, and the worst, one each of TiO₂ and ZnO, 2.5 eV. Three changes of channel on silica were 0.95 eV off, against 0.57. Six conduction edges by internal photoemission were from 0.4 eV too low to 1.4 eV too high. These figures are from before hydrogen was tethered to the anions in the melt. The channel's gap, which the barrier for electrons subtracts, is unchecked, as are the density, the permittivity and the bonds.", "properties": {}}, "caveats": ["The barriers rest on the dipoles of the film's faces, which the potential and the assumed amount of hydrogen set, and the standard errors leave that out. The potential feels no long-range field, and nothing keeps a film unpolarised. So a stack's barriers are for the film's middle, between faces whose own can differ by 2 eV. An insulator that is grown on a sheet may meet it quite differently, and its screening of the sheet's gap isn't included.", "A stack has a gap if r²SCAN gives it over 0.3 eV at its one k-point. The others are averaged in, and the mean is unsound if they are the majority.", "By our own rule, a cell is partly crystallised if its cations' strongest Bragg peak is over half a perfect crystal's. Glassy ones have 0.15 to 0.4 of it, and some lie between.", "The hybrid's gaps of these glasses can miss those of real films by about 2 eV either way. Silica's is 9.9 eV against a measured 8.9 (Afanas'ev and Stesmans, 2000).", "The quick quench leaves defects in some films, such as molecules of water, or silicon with under four anions."], "this_stack": {"electron_barrier_ev": 2.428, "hole_barrier_ev": 1.484, "r2scan_gap_at_one_k_point_ev": 1.728}, "mean_of_all_stacks": {"electron_barrier_ev": 2.53, "hole_barrier_ev": 1.376, "percent_with_a_gap": 100.0}, "partly_crystallised": false, "strongest_bragg_peak_of_the_cations": 0.288, "closest_pair_across_without_hydrogen": {"atoms": "Se–O", "angstrom": 3.0}, "hydrogens_on_no_anion": 0, "oxygens_with_two_or_more_hydrogens": 0, "quench_ps": 14.4, "structure_from_learned_potential": {"lattice_angstrom": [[11.424, 0.0, 0.0], [-5.712, 9.894, 0.0], [0.0, 0.0, 25.898]], "sites_fractional": [["W", 0.1402, 0.6666, 0.055], ["Se", 0.8073, 0.3317, 0.9898], ["Se", 0.8068, 0.3321, 0.119], ["W", 0.308, 0.0015, 0.0559], ["Se", 0.9742, 0.6651, 0.99], ["Se", 0.9734, 0.6657, 0.1186], ["W", 0.141, 0.1658, 0.0548], ["Se", 0.8076, 0.8324, 0.9896], ["Se", 0.8053, 0.8334, 0.1152], ["W", 0.3082, 0.498, 0.0549], ["Se", 0.9762, 0.1668, 0.9896], ["Se", 0.9729, 0.1645, 0.1187], ["W", 0.4754, 0.8341, 0.0549], ["Se", 0.1383, 0.4964, 0.9923], ["Se", 0.14, 0.4984, 0.1186], ["W", 0.4745, 0.3318, 0.0554], ["Se", 0.1425, 0.0003, 0.9906], ["Se", 0.1388, 0.998, 0.1194], ["W", 0.6393, 0.664, 0.0538], ["Se", 0.3089, 0.3316, 0.9907], ["Se", 0.3075, 0.3322, 0.1195], ["W", 0.8074, 0.0018, 0.0531], ["Se", 0.4739, 0.666, 0.9908], ["Se", 0.4746, 0.6661, 0.1187], ["W", 0.641, 0.1658, 0.0543], ["Se", 0.3077, 0.8365, 0.9924], ["Se", 0.3079, 0.8326, 0.1194], ["W", 0.8074, 0.4983, 0.0543], ["Se", 0.4734, 0.1659, 0.9905], ["Se", 0.4763, 0.1667, 0.1197], ["W", 0.9751, 0.8325, 0.0538], ["Se", 0.6392, 0.4964, 0.9909], ["Se", 0.6421, 0.5004, 0.1189], ["W", 0.9713, 0.3294, 0.0549], ["Se", 0.6394, 0.9992, 0.9892], ["Se", 0.6421, 0.0002, 0.1186], ["O", 0.9036, 0.8071, 0.2222], ["Y", 0.5617, 0.7118, 0.6831], ["O", 0.7122, 0.3415, 0.3921], ["O", 0.1908, 0.0432, 0.7714], ["Mg", 0.7504, 0.3935, 0.5887], ["O", 0.2186, 0.8635, 0.3798], ["Y", 0.8093, 0.68, 0.6219], ["O", 0.4414, 0.492, 0.6848], ["O", 0.4584, 0.2778, 0.3229], ["O", 0.617, 0.5004, 0.774], ["Y", 0.0744, 0.4963, 0.5331], ["O", 0.3641, 0.4386, 0.3671], ["O", 0.5014, 0.2643, 0.8412], ["Y", 0.7872, 0.7846, 0.2944], ["Y", 0.8516, 0.5023, 0.3357], ["Mg", 0.5199, 0.1075, 0.8166], ["O", 0.0898, 0.8881, 0.4824], ["Y", 0.6535, 0.248, 0.6991], ["Mg", 0.7885, 0.0933, 0.7862], ["O", 0.1308, 0.484, 0.415], ["O", 0.6367, 0.923, 0.6503], ["O", 0.923, 0.6573, 0.3989], ["Y", 0.1278, 0.4804, 0.867], ["O", 0.9231, 0.131, 0.6252], ["O", 0.28, 0.5254, 0.5274], ["O", 0.0642, 0.5816, 0.3155], ["O", 0.9205, 0.0268, 0.7507], ["O", 0.1741, 0.1248, 0.2582], ["O", 0.7013, 0.5682, 0.3245], ["Mg", 0.1195, 0.7675, 0.3158], ["Mg", 0.5091, 0.992, 0.6188], ["Mg", 0.084, 0.6402, 0.4275], ["Mg", 0.0146, 0.5595, 0.6451], ["Mg", 0.1055, 0.1497, 0.6378], ["Mg", 0.8128, 0.0243, 0.6849], ["O", 0.5982, 0.4663, 0.448], ["O", 0.7549, 0.9655, 0.292], ["Y", 0.3426, 0.543, 0.4355], ["Y", 0.3806, 0.8464, 0.7362], ["Mg", 0.4529, 0.3734, 0.7379], ["O", 0.4254, 0.1197, 0.4565], ["Mg", 0.2754, 0.9329, 0.4858], ["O", 0.9593, 0.5541, 0.4856], ["O", 0.8979, 0.7068, 0.7901], ["O", 0.128, 0.2729, 0.6942], ["O", 0.4569, 0.3704, 0.5602], ["Y", 0.4034, 0.2884, 0.4121], ["O", 0.4478, 0.2496, 0.6853], ["Mg", 0.3145, 0.7373, 0.6215], ["O", 0.9212, 0.3927, 0.6016], ["O", 0.5551, 0.9203, 0.4217], ["O", 0.5243, 0.6985, 0.4805], ["O", 0.7565, 0.6018, 0.8752], ["Y", 0.168, 0.8894, 0.6072], ["O", 0.3386, 0.9995, 0.5561], ["O", 0.5507, 0.6778, 0.2808], ["O", 0.6963, 0.4599, 0.6513], ["Mg", 0.7644, 0.4358, 0.4638], ["O", 0.397, 0.9136, 0.8242], ["Mg", 0.7289, 0.6354, 0.4041], ["O", 0.9607, 0.6779, 0.6796], ["Y", 0.7233, 0.8877, 0.4502], ["O", 0.997, 0.8513, 0.3173], ["O", 0.1741, 0.8051, 0.7529], ["O", 0.774, 0.9795, 0.5309], ["Mg", 0.9297, 0.7079, 0.5075], ["Y", 0.725, 0.3935, 0.8263], ["Mg", 0.1272, 0.1718, 0.7579], ["O", 0.7978, 0.1738, 0.714], ["Mg", 0.4989, 0.4828, 0.31], ["O", 0.9564, 0.5164, 0.8455], ["O", 0.3644, 0.6935, 0.3631], ["O", 0.5295, 0.058, 0.3413], ["O", 0.2981, 0.3449, 0.7778], ["Mg", 0.949, 0.6824, 0.8617], ["O", 0.4877, 0.0731, 0.7397], ["O", 0.264, 0.3247, 0.4598], ["O", 0.9653, 0.8301, 0.5737], ["O", 0.1923, 0.3425, 0.8789], ["Y", 0.9951, 0.0026, 0.525], ["Y", 0.2552, 0.4799, 0.7244], ["O", 0.351, 0.6777, 0.6833], ["O", 0.9922, 0.2795, 0.5103], ["O", 0.4623, 0.8359, 0.5738], ["O", 0.5338, 0.7658, 0.7644], ["O", 0.2149, 0.1172, 0.3719], ["Mg", 0.2219, 0.2505, 0.3179], ["O", 0.963, 0.0286, 0.4428], ["O", 0.6278, 0.189, 0.6066], ["Mg", 0.3162, 0.0676, 0.7077], ["Y", 0.3867, 0.3798, 0.8531], ["O", 0.2662, 0.7531, 0.4699], ["O", 0.0644, 0.4796, 0.6995], ["Mg", 0.268, 0.3395, 0.5355], ["O", 0.3385, 0.9107, 0.6581], ["Y", 0.633, 0.1396, 0.4271], ["Y", 0.854, 0.1731, 0.3164], ["O", 0.7006, 0.9138, 0.8415], ["O", 0.2841, 0.6742, 0.8982], ["O", 0.8191, 0.1452, 0.3994], ["Y", 0.0347, 0.2481, 0.4287], ["O", 0.1365, 0.0054, 0.6665], ["Y", 0.0027, 0.8717, 0.7323], ["Y", 0.6883, 0.6972, 0.8066], ["O", 0.8023, 0.4256, 0.7471], ["Mg", 0.4969, 0.3981, 0.6362], ["Mg", 0.7683, 0.5667, 0.7224], ["Y", 0.6027, 0.5768, 0.5196], ["Y", 0.8236, 0.18, 0.5629], ["Mg", 0.6151, 0.2525, 0.3236], ["Mg", 0.0841, 0.9295, 0.2473], ["O", 0.1245, 0.8336, 0.8767], ["Y", 0.0464, 0.9136, 0.401], ["O", 0.2312, 0.8994, 0.2653], ["O", 0.1616, 0.1605, 0.566], ["Mg", 0.6399, 0.8544, 0.5798], ["Mg", 0.3607, 0.832, 0.4058], ["O", 0.6281, 0.6848, 0.5978], ["Y", 0.3305, 0.0451, 0.3232], ["O", 0.5064, 0.6009, 0.8562], ["O", 0.1394, 0.6734, 0.5915], ["Mg", 0.2273, 0.9231, 0.8148], ["O", 0.2173, 0.5805, 0.7944], ["Mg", 0.9687, 0.2913, 0.6753], ["Y", 0.5686, 0.8576, 0.3376], ["Y", 0.4611, 0.7651, 0.8437], ["O", 0.7013, 0.7868, 0.375], ["O", 0.7673, 0.7437, 0.7024], ["O", 0.789, 0.741, 0.4746], ["Y", 0.4873, 0.1985, 0.5376], ["O", 0.7157, 0.1966, 0.8217], ["Mg", 0.3885, 0.728, 0.5157], ["O", 0.7872, 0.3105, 0.2927], ["O", 0.6958, 0.2612, 0.5053], ["Y", 0.1985, 0.5051, 0.329], ["Y", 0.0292, 0.5887, 0.7619], ["O", 0.7717, 0.5497, 0.5495], ["O", 0.0679, 0.2778, 0.3374], ["O", 0.3086, 0.4221, 0.2708], ["H", 0.8714, 0.8, 0.1875], ["H", 0.294, 0.4108, 0.2341], ["H", 0.2107, 0.1765, 0.2271], ["H", 0.5085, 0.672, 0.248], ["H", 0.7071, 0.5863, 0.9069], ["H", 0.7426, 0.9508, 0.8744], ["H", 0.1818, 0.8106, 0.8964], ["H", 0.3127, 0.6688, 0.9326]]}, "structure_after_r2scan": {"lattice_angstrom": [[11.424, 0.0, 0.0], [-5.712, 9.894, 0.0], [0.0, 0.0, 25.898]], "sites_fractional": [["W", 0.1112, 0.6496, 0.0607], ["Se", 0.7753, 0.3141, 0.9957], ["Se", 0.776, 0.315, 0.1253], ["W", 0.2767, 0.9826, 0.0618], ["Se", 0.9439, 0.6488, 0.996], ["Se", 0.9434, 0.6464, 0.1243], ["W", 0.1098, 0.1491, 0.0611], ["Se", 0.7762, 0.8152, 0.9959], ["Se", 0.7743, 0.8162, 0.1241], ["W", 0.276, 0.4803, 0.0611], ["Se", 0.9438, 0.1488, 0.9959], ["Se", 0.9419, 0.1485, 0.1254], ["W", 0.4424, 0.8158, 0.0614], ["Se", 0.109, 0.4806, 0.9967], ["Se", 0.1091, 0.4814, 0.1252], ["W", 0.4426, 0.3147, 0.0616], ["Se", 0.1106, 0.9827, 0.9966], ["Se", 0.109, 0.9817, 0.1254], ["W", 0.6102, 0.6478, 0.0609], ["Se", 0.2767, 0.3145, 0.9964], ["Se", 0.276, 0.3147, 0.1261], ["W", 0.7759, 0.9828, 0.0603], ["Se", 0.4443, 0.6481, 0.9978], ["Se", 0.4431, 0.6481, 0.1255], ["W", 0.6093, 0.1486, 0.0608], ["Se", 0.2772, 0.8187, 0.9971], ["Se", 0.276, 0.815, 0.1264], ["W", 0.7763, 0.4808, 0.0603], ["Se", 0.4419, 0.1484, 0.9966], ["Se", 0.4438, 0.1487, 0.1263], ["W", 0.9428, 0.8151, 0.0606], ["Se", 0.6081, 0.48, 0.9965], ["Se", 0.6111, 0.4822, 0.1256], ["W", 0.9417, 0.3142, 0.0607], ["Se", 0.6081, 0.9814, 0.996], ["Se", 0.61, 0.9826, 0.1255], ["O", 0.9158, 0.803, 0.2224], ["Y", 0.5645, 0.7153, 0.6797], ["O", 0.7225, 0.3432, 0.3882], ["O", 0.1937, 0.0455, 0.771], ["Mg", 0.7615, 0.4029, 0.5902], ["O", 0.2252, 0.8677, 0.3795], ["Y", 0.8165, 0.686, 0.6228], ["O", 0.4443, 0.4949, 0.6826], ["O", 0.468, 0.2817, 0.3211], ["O", 0.6157, 0.4986, 0.7749], ["Y", 0.0837, 0.505, 0.5308], ["O", 0.3735, 0.4422, 0.3645], ["O", 0.5059, 0.2653, 0.8434], ["Y", 0.7971, 0.7914, 0.2936], ["Y", 0.857, 0.5012, 0.3312], ["Mg", 0.5235, 0.1081, 0.8166], ["O", 0.1039, 0.8973, 0.4849], ["Y", 0.6573, 0.2507, 0.6979], ["Mg", 0.7888, 0.0945, 0.7834], ["O", 0.1412, 0.4895, 0.4119], ["O", 0.64, 0.928, 0.6499], ["O", 0.9388, 0.6645, 0.3918], ["Y", 0.1325, 0.4839, 0.8664], ["O", 0.9305, 0.1356, 0.6221], ["O", 0.2869, 0.5304, 0.5256], ["O", 0.0702, 0.583, 0.3114], ["O", 0.9248, 0.0296, 0.7481], ["O", 0.2058, 0.1309, 0.2589], ["O", 0.7115, 0.5736, 0.3218], ["Mg", 0.118, 0.7685, 0.3175], ["Mg", 0.5059, 0.0026, 0.6111], ["Mg", 0.0949, 0.6466, 0.4247], ["Mg", 0.0263, 0.5703, 0.644], ["Mg", 0.1128, 0.1562, 0.6366], ["Mg", 0.8184, 0.0305, 0.6822], ["O", 0.613, 0.4699, 0.447], ["O", 0.7639, 0.9706, 0.2892], ["Y", 0.3523, 0.5474, 0.4326], ["Y", 0.3861, 0.8525, 0.733], ["Mg", 0.4544, 0.377, 0.736], ["O", 0.4379, 0.1249, 0.4533], ["Mg", 0.2902, 0.94, 0.4847], ["O", 0.9687, 0.5622, 0.4824], ["O", 0.9013, 0.7091, 0.7898], ["O", 0.1343, 0.2799, 0.6925], ["O", 0.4689, 0.3798, 0.5578], ["Y", 0.4158, 0.2944, 0.4099], ["O", 0.451, 0.252, 0.6842], ["Mg", 0.3199, 0.7463, 0.6185], ["O", 0.9328, 0.4011, 0.6004], ["O", 0.5653, 0.9235, 0.4199], ["O", 0.5351, 0.7008, 0.4774], ["O", 0.7582, 0.6021, 0.8759], ["Y", 0.1796, 0.9082, 0.6023], ["O", 0.3624, 0.0137, 0.5548], ["O", 0.5611, 0.6826, 0.279], ["O", 0.6991, 0.4631, 0.6512], ["Mg", 0.777, 0.4384, 0.4599], ["O", 0.3987, 0.9137, 0.8232], ["Mg", 0.743, 0.6407, 0.4019], ["O", 0.9616, 0.677, 0.681], ["Y", 0.7338, 0.8923, 0.4484], ["O", 0.009, 0.8712, 0.3174], ["O", 0.1789, 0.8084, 0.7514], ["O", 0.7799, 0.986, 0.5288], ["Mg", 0.9414, 0.7149, 0.5089], ["Y", 0.7279, 0.3949, 0.8261], ["Mg", 0.1309, 0.1742, 0.7551], ["O", 0.8042, 0.1802, 0.7118], ["Mg", 0.5094, 0.488, 0.3075], ["O", 0.9604, 0.5191, 0.8454], ["O", 0.3741, 0.6989, 0.3605], ["O", 0.5324, 0.0559, 0.3397], ["O", 0.2996, 0.3489, 0.7773], ["Mg", 0.9495, 0.6836, 0.8611], ["O", 0.4928, 0.0773, 0.7395], ["O", 0.2764, 0.3313, 0.4578], ["O", 0.97, 0.8397, 0.5744], ["O", 0.2129, 0.361, 0.8851], ["Y", 0.0002, 0.0111, 0.5254], ["Y", 0.2619, 0.4874, 0.723], ["O", 0.3534, 0.6823, 0.68], ["O", 0.0014, 0.287, 0.5076], ["O", 0.4694, 0.8409, 0.571], ["O", 0.5288, 0.7563, 0.7617], ["O", 0.2244, 0.1239, 0.3725], ["Mg", 0.2353, 0.2582, 0.3176], ["O", 0.9727, 0.0355, 0.4429], ["O", 0.638, 0.1996, 0.6034], ["Mg", 0.3199, 0.0701, 0.7069], ["Y", 0.3975, 0.3864, 0.851], ["O", 0.278, 0.7582, 0.4676], ["O", 0.0704, 0.4862, 0.6992], ["Mg", 0.2788, 0.3454, 0.5337], ["O", 0.3427, 0.9187, 0.6555], ["Y", 0.6434, 0.1424, 0.4243], ["Y", 0.866, 0.1784, 0.3127], ["O", 0.6968, 0.9133, 0.8359], ["O", 0.2858, 0.6732, 0.9019], ["O", 0.8292, 0.1477, 0.3952], ["Y", 0.0449, 0.2535, 0.4261], ["O", 0.1411, 0.0102, 0.6657], ["Y", 0.0064, 0.874, 0.7311], ["Y", 0.691, 0.7019, 0.8036], ["O", 0.804, 0.4267, 0.7472], ["Mg", 0.5009, 0.4001, 0.6345], ["Mg", 0.7682, 0.566, 0.722], ["Y", 0.6172, 0.5851, 0.5181], ["Y", 0.8314, 0.1887, 0.5596], ["Mg", 0.6203, 0.2492, 0.3207], ["Mg", 0.0942, 0.935, 0.2472], ["O", 0.1257, 0.8333, 0.877], ["Y", 0.0565, 0.9213, 0.4021], ["O", 0.2341, 0.8949, 0.2649], ["O", 0.1742, 0.1644, 0.5654], ["Mg", 0.6482, 0.864, 0.5793], ["Mg", 0.3709, 0.8387, 0.4031], ["O", 0.6389, 0.6939, 0.5959], ["Y", 0.3327, 0.0467, 0.3217], ["O", 0.5153, 0.608, 0.8571], ["O", 0.1441, 0.6859, 0.5889], ["Mg", 0.2297, 0.9239, 0.8142], ["O", 0.2277, 0.5875, 0.7955], ["Mg", 0.9751, 0.2987, 0.6727], ["Y", 0.579, 0.863, 0.3358], ["Y", 0.451, 0.7556, 0.8393], ["O", 0.713, 0.7922, 0.373], ["O", 0.7661, 0.7427, 0.7037], ["O", 0.8046, 0.7474, 0.4718], ["Y", 0.5042, 0.2132, 0.5326], ["O", 0.72, 0.1983, 0.8212], ["Mg", 0.4006, 0.7315, 0.513], ["O", 0.7914, 0.3092, 0.288], ["O", 0.7089, 0.2647, 0.5011], ["Y", 0.2082, 0.512, 0.3259], ["Y", 0.0308, 0.5927, 0.761], ["O", 0.7847, 0.5586, 0.5508], ["O", 0.0786, 0.2839, 0.3345], ["O", 0.3181, 0.4276, 0.2678], ["H", 0.8888, 0.7593, 0.1895], ["H", 0.298, 0.4104, 0.2315], ["H", 0.2633, 0.1849, 0.231], ["H", 0.5144, 0.6752, 0.2472], ["H", 0.6988, 0.5935, 0.9037], ["H", 0.7375, 0.953, 0.8687], ["H", 0.1847, 0.81, 0.8956], ["H", 0.3239, 0.6506, 0.931]]}, "definitions": "The barrier for holes is the channel's valence edge less the insulator's, and that for electrons is the insulator's conduction edge less the channel's. By our own rule, the glass's valence edge passes over one filled level for every 20 anions, which in oxides usually puts it 0.2 to 0.7 eV under the highest, and with nitrogen can put it further. Its conduction edge passes over up to as many empty levels that are spread over fewer than ten atoms.", "run_times": ["r²SCAN and HSE06 on the channel in our DFT code, 2 runs (3 to 12 atoms): 24 to 45 s each on 16 vCPUs (AMD EPYC, Intel Xeon).", "melt, quench and vibrations of the glass with PET-MAD, 6 runs (108 atoms): 1,428 to 1,977 s each on 4 vCPUs (AMD EPYC).", "r²SCAN relaxation of the glass in our DFT code, 6 runs (108 atoms): 84 to 479 s each on 16 vCPUs (AMD EPYC, Intel Xeon).", "levels of the glass in our DFT code, once with HSE06 and twice with dielectric-dependent PBE0, 6 runs (108 atoms): 195 to 563 s each on 16 vCPUs (AMD EPYC, Intel Xeon).", "melt and quench of the film with PET-MAD, 16 runs (147 atoms): 1,345 to 2,905 s each on 4 vCPUs (AMD EPYC, Intel Xeon).", "relaxation of the sheet on the film with PET-MAD and D3, 16 runs (183 atoms): 555 to 850 s each on 4 vCPUs (AMD EPYC).", "r²SCAN+rVV10 relaxation of the stack in our DFT code, 16 runs (183 atoms): 96 to 164 s each on 16 vCPUs (AMD EPYC, Intel Xeon)."]}